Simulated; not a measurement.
{"layers_of": "Me-amd", "formula": "C4H9N2", "series": "Only the coverage changes.", "abbreviations": {"Me-amd": "N,N'-dimethylacetamidinate, C4H9N2"}, "face": "η₂-CuAl(001)", "about": "Part of a network of reactions for the thermal atomic layer deposition of CuAl on itself. The slab was cut from the crystal at rev-vdW-DF2's lattice (a = 12.064, b = 4.085, c = 6.914 Å), and is 11.3 Å thick, with its lowest 70% of atoms held and Al and Cu outermost. That cell is monoclinic, with β = 124.9°. In rev-vdW-DF2 it had the lowest surface energy of 43 endings of 6 low-index faces that aren't polar, each in its smallest cell, at chemical potentials midway between those of the film's equilibria with its two neighbouring solids. In rev-vdW-DF2's tests of this slab with Cl, CO and an adatom, a finer k-mesh than the energies' moved an energy of adsorption by up to 0.02 eV (1.6%), a wider cell (where the site was the same) by 0.01 eV (1.1%), and more held layers by 0.05 eV (3.6%), where the percentages are of those energies' mean size. The film is taken to be this form of the crystal, though it may grow in another, or be amorphous.", "method": "Plane-wave PAW DFT in our DFT code. rev-vdW-DF2 made the structures and vibrations, from starts that learned potentials proposed, and r²SCAN+rVV10, optB88-vdW and RPBE are single points on those structures. optB88-vdW is close kin to rev-vdW-DF2, so their agreement shows little. RPBE has no dispersion, so it binds large fragments too weakly, to the slab and to each other. A star marks what is adsorbed. Energies are electronic, with no zero-point energy unless they say so. PET-MAD ran with D3 dispersion. The slab is Al72Cu66, with its lowest 96 atoms held, in a cell of 1.48 nm² by 30 Å, with a dipole correction. Its k-mesh is 2×2 shifted for structures and 3×3 shifted for energies, which are extrapolated from a Gaussian smearing of 0.2 eV. Each energy had a search for lower electronic states. rev-vdW-DF2's also tested for a magnet, and the other methods have spin only where it found one. Each layer is the lowest that was found with every copy whole and touching the slab, and with no atom of the slab over about 1.8 Å from its site. It has to repeat with the cell, so an order that doesn't fit is missed. Copies may not come within bonding distance, of about 1.25 single bonds, except by metal, Si or B atoms, or as bare P. Nothing here tests a layer against breaking up, or against a compound of the film. The cell holds only a few copies, and some counts can't pack evenly in it. So where the binding jumps, and by how much, depends on the cell as well as on the ligand. ", "known_errors": ["Against 9 binding energies of H, O and small molecules on Ru, Rh and Ir, derived from measurements, the mean absolute error was 0.33 eV (29% of the mean size) in rev-vdW-DF2, 0.49 (43%) in r²SCAN+rVV10, 0.33 (29%) in optB88-vdW and 0.29 (25%) in RPBE. In rev-vdW-DF2, all of them were too strong. RPBE's error is mostly that of NH₃ and two alkanes, which it binds too weakly or not at all. In rev-vdW-DF2, 7 differences between them of over 0.2 eV (0.61 on average) were 25% off, and 100% had the right sign. So rev-vdW-DF2 missed our pass mark (0.2 eV and 25%, with differences under 50% off and 85% right in sign). Trends between faces are barely tested. No measured case had a halogen, a precursor or a large ligand, or was on Mo or a compound.", "Against the 7 densest layers seen in vacuum on Ru and Rh, the mean absolute error was 0.10 of a layer (17% of the mean size) in rev-vdW-DF2, 0.14 (23%) in r²SCAN+rVV10, 0.10 (17%) in optB88-vdW and 0.08 (14%) in RPBE. Ours end where one more molecule binds by under 30 kT, partly at assumed temperatures, and Cl's and Br's were 56% and 31% too dense in rev-vdW-DF2, though slow sticking may limit the measured ones. Against 2 measured falls of binding with coverage on Ru, the mean absolute error was 0.18 eV (41% of the mean size) in rev-vdW-DF2, 0.15 (34%) in r²SCAN+rVV10, 0.18 (40%) in optB88-vdW and 0.07 (16%) in RPBE. So rev-vdW-DF2 met our pass mark (20% in the layers, and 0.2 eV and 50% in the falls). No measured case was of a large ligand, or on Mo or a compound.", "For 42 random fragments and faces, a search twice as long from another seed differed by 0.010 eV a copy on average over 216 counts (4% of their mean change with coverage), and 0.24 at worst, where no atom of the slab had moved by over 0.8 Å. Where one had, it was 0.037 eV a copy on average over 69 counts (11% of their mean change with coverage), and 0.23 at worst.", "In 54 random cases with no spin in the narrower cells, VASP's r²SCAN+rVV10 gave the changes in a copy's mean energy with coverage within 0.011 eV of this program's on average (2.4% of their mean size), and 0.05 eV at worst."], "search": "At each count the learned potential PET-MAD began 48 to 96 relaxations, of ordered and random arrangements and of changes to the lowest. Another learned potential also ranked the lowest, with short anneals. DFT relaxed up to 4 of each count, and a lower one may exist.", "reaction": "4 CH4(g) + 2 NH3(g) → Me-amd* + 6.5 H2(g)", "how_to_read": "A further copy's energy is the mean for those added since the row before. Structures have z from the clean slab's highest atom, and leave out H. Distances between copies leave out H.", "clean_face_in_rev-vdW-DF2": {"sides_Å": [[12.74, 0.0], [-3.93, 11.61]], "repeats_of_its_smallest_cell": 6, "work_function_eV": 4.1, "highest_atoms_Å": "Cu 5.43 1.84 -1.24; Cu 4.12 5.71 -1.24; Cu 11.80 1.84 -1.24; Cu 2.81 9.58 -1.24; Cu 10.49 5.71 -1.24; Cu 9.18 9.58 -1.24; Cu 1.22 0.41 -1.15; Cu -0.09 4.28 -1.15; Cu 7.58 0.41 -1.15; Cu -1.40 8.15 -1.15; Cu 6.27 4.28 -1.15; Cu 4.96 8.15 -1.15; Al 1.36 11.24 -0.17; Al 3.98 3.50 -0.17; Al 7.73 11.24 -0.17; Al 2.67 7.37 -0.17; Al 10.35 3.51 -0.17; Al 9.05 7.38 -0.16; Cu 3.32 1.12 -0.03; Cu 2.01 4.99 -0.03; Cu 9.69 1.12 -0.03; Cu 0.70 8.86 -0.03; Cu 8.38 5.00 -0.03; Cu 7.07 8.86 -0.03; Al -1.30 10.34 0.00; Al 1.32 2.60 0.00; Al 5.07 10.34 0.00; Al 0.01 6.47 0.00; Al 7.69 2.60 0.00; Al 6.38 6.47 0.00"}, "layers": [{"copies": 1, "per_nm²": 0.7, "each_further_copy_eV": {"rev-vdW-DF2": 2.13, "r²SCAN+rVV10": 2.58, "optB88-vdW": 1.91, "RPBE": 3.92, "range": "2.01 eV, 76% of their mean size (0.67 eV without RPBE)", "signs": "agree"}, "in_rev-vdW-DF2": {"copies_by_their_bonds": {"N to 1 Al (×2)": 1}, "bonds_to_the_slab_Å": {"N–Al": "1.94 to 1.95"}, "mean_bader_charge_e": -0.94, "work_function_eV": 3.32, "largest_move_of_a_slab_atom_Å": 0.45, "structure_Å": "C 12.23 -1.18 2.85; N 12.46 0.03 2.04; C 12.79 1.15 2.69; C 12.62 1.21 4.19; N 13.27 2.24 2.07; C 13.54 3.42 2.90"}}, {"copies": 2, "per_nm²": 1.4, "each_further_copy_eV": {"rev-vdW-DF2": 2.2, "r²SCAN+rVV10": 2.67, "optB88-vdW": 1.94, "RPBE": 4.3, "range": "2.36 eV, 85% of their mean size (0.73 eV without RPBE)", "signs": "agree"}, "mean_of_all_copies_eV": {"rev-vdW-DF2": 2.17, "r²SCAN+rVV10": 2.63, "optB88-vdW": 1.93, "RPBE": 4.11}, "in_rev-vdW-DF2": {"copies_by_their_bonds": {"N to 1 Al (×2)": 2}, "bonds_to_the_slab_Å": {"N–Al": "1.95 to 1.96"}, "to_the_nearest_other_copy_Å": "3.24", "mean_bader_charge_e": -0.96, "work_function_eV": 2.82, "largest_move_of_a_slab_atom_Å": 0.47, "structure_Å": "C 6.48 5.46 2.88; N 5.50 6.20 2.07; C 4.37 6.59 2.67; C 4.16 6.19 4.12; N 3.42 7.31 2.05; C 2.37 7.90 2.89; C 5.40 9.83 2.93; N 4.35 10.42 2.07; C 3.39 11.13 2.67; C 3.56 11.53 4.12; N 2.27 11.53 2.04; C 1.29 12.28 2.83"}}, {"copies": 3, "per_nm²": 2.0, "each_further_copy_eV": {"rev-vdW-DF2": 2.35, "r²SCAN+rVV10": 2.87, "optB88-vdW": 2.08, "RPBE": 4.23, "range": "2.15 eV, 75% of their mean size (0.79 eV without RPBE)", "signs": "agree"}, "mean_of_all_copies_eV": {"rev-vdW-DF2": 2.23, "r²SCAN+rVV10": 2.71, "optB88-vdW": 1.98, "RPBE": 4.15}, "in_rev-vdW-DF2": {"copies_by_their_bonds": {"N to 1 Al (×2)": 3}, "bonds_to_the_slab_Å": {"N–Al": "1.95 to 1.97"}, "to_the_nearest_other_copy_Å": "3.25 to 4.04", "mean_bader_charge_e": -0.98, "work_function_eV": 2.44, "largest_move_of_a_slab_atom_Å": 0.46, "structure_Å": "C 6.46 5.43 2.86; N 5.50 6.19 2.05; C 4.38 6.60 2.66; C 4.17 6.21 4.11; N 3.43 7.32 2.04; C 2.38 7.92 2.88; C -2.30 4.66 2.79; N -1.48 3.74 2.00; C -0.57 3.00 2.66; C -0.66 2.88 4.16; N 0.43 2.36 2.03; C 1.26 1.46 2.84; C 1.34 12.37 2.79; N 2.30 11.57 2.02; C 3.41 11.17 2.65; C 3.60 11.60 4.09; N 4.37 10.44 2.06; C 5.40 9.85 2.92"}}, {"copies": 4, "per_nm²": 2.7, "each_further_copy_eV": {"rev-vdW-DF2": 2.4, "r²SCAN+rVV10": 2.95, "optB88-vdW": 2.06, "RPBE": 4.72, "range": "2.66 eV, 88% of their mean size (0.89 eV without RPBE)", "signs": "agree"}, "mean_of_all_copies_eV": {"rev-vdW-DF2": 2.27, "r²SCAN+rVV10": 2.77, "optB88-vdW": 2.0, "RPBE": 4.29}, "in_rev-vdW-DF2": {"copies_by_their_bonds": {"N to 1 Al (×2)": 4}, "bonds_to_the_slab_Å": {"N–Al": "1.96 to 1.99"}, "to_the_nearest_other_copy_Å": "3.23 to 3.25", "mean_bader_charge_e": -0.98, "work_function_eV": 2.17, "largest_move_of_a_slab_atom_Å": 0.51, "structure_Å": "C 6.61 5.51 2.85; N 5.61 6.23 2.06; C 4.47 6.59 2.68; C 4.29 6.16 4.12; N 3.50 7.28 2.08; C 2.44 7.82 2.94; C 1.25 3.31 2.88; N 0.85 2.18 2.04; C 0.63 1.00 2.64; C 1.10 0.78 4.07; N 0.05 -0.04 2.01; C 0.04 -1.32 2.73; C 11.64 7.40 2.79; N 11.66 6.14 2.05; C 11.07 5.09 2.65; C 10.59 5.27 4.07; N 10.87 3.92 2.02; C 10.47 2.76 2.83; C 5.32 9.89 2.98; N 4.28 10.44 2.10; C 3.29 11.14 2.68; C 3.44 11.56 4.13; N 2.18 11.50 2.03; C 1.17 12.25 2.79"}}, {"copies": 5, "per_nm²": 3.4, "each_further_copy_eV": {"rev-vdW-DF2": 3.79, "r²SCAN+rVV10": 4.3, "optB88-vdW": 3.47, "RPBE": 6.94, "range": "3.47 eV, 75% of their mean size (0.83 eV without RPBE)", "signs": "agree"}, "mean_of_all_copies_eV": {"rev-vdW-DF2": 2.58, "r²SCAN+rVV10": 3.07, "optB88-vdW": 2.29, "RPBE": 4.82}, "in_rev-vdW-DF2": {"copies_by_their_bonds": {"N to 1 Al (×2)": 5}, "bonds_to_the_slab_Å": {"N–Al": "1.95 to 2.01"}, "to_the_nearest_other_copy_Å": "2.99 to 3.23", "mean_bader_charge_e": -0.99, "work_function_eV": 1.98, "largest_move_of_a_slab_atom_Å": 0.5, "structure_Å": "C -2.50 11.24 2.76; N -2.48 9.97 2.02; C -3.07 8.91 2.61; C -3.58 9.09 4.03; N -3.23 7.75 1.97; C -3.47 6.51 2.71; C 3.78 2.80 2.77; N 4.51 3.83 2.02; C 5.10 4.80 2.73; C 5.01 4.71 4.24; N 5.75 5.84 2.16; C 6.23 6.88 3.06; C 8.02 3.00 2.97; N 7.23 2.08 2.16; C 6.57 1.10 2.79; C 6.63 1.07 4.31; N 5.85 0.16 2.15; C 5.04 -0.74 2.97; C -0.45 7.23 2.92; N -0.50 6.06 2.04; C -0.63 4.85 2.61; C -0.19 4.67 4.05; N -1.12 3.80 1.96; C -1.01 2.50 2.64; C 2.82 7.00 3.01; N 3.35 8.04 2.13; C 4.02 9.04 2.72; C 4.12 9.10 4.25; N 4.63 10.02 2.05; C 5.38 11.02 2.81"}}, {"copies": 6, "per_nm²": 4.1, "each_further_copy_eV": {"rev-vdW-DF2": 5.73, "r²SCAN+rVV10": 6.07, "optB88-vdW": 5.51, "RPBE": 9.6, "range": "4.09 eV, 61% of their mean size (0.56 eV without RPBE)", "signs": "agree"}, "mean_of_all_copies_eV": {"rev-vdW-DF2": 3.1, "r²SCAN+rVV10": 3.57, "optB88-vdW": 2.83, "RPBE": 5.62}, "in_rev-vdW-DF2": {"copies_by_their_bonds": {"N to 1 Al (×2)": 6}, "bonds_to_the_slab_Å": {"N–Al": "1.96 to 2.00"}, "to_the_nearest_other_copy_Å": "2.90 to 2.92", "mean_bader_charge_e": -0.99, "work_function_eV": 1.83, "largest_move_of_a_slab_atom_Å": 0.64, "structure_Å": "C -3.35 6.69 2.85; N -2.93 7.81 2.00; C -2.42 8.88 2.64; C -2.40 8.87 4.16; N -1.95 9.96 2.00; C -1.60 11.12 2.83; C 0.20 7.35 2.70; N -0.23 6.15 2.00; C -0.78 5.17 2.71; C -0.64 5.25 4.24; N -1.46 4.16 2.15; C -2.18 3.27 3.05; C 1.11 2.79 3.12; N 0.42 1.92 2.18; C -0.25 0.89 2.71; C -0.45 0.78 4.23; N -0.77 -0.08 1.96; C -1.17 -1.33 2.59; C 6.57 7.35 2.70; N 6.14 6.15 2.00; C 5.58 5.17 2.71; C 5.73 5.25 4.24; N 4.91 4.16 2.15; C 4.19 3.27 3.05; C 7.48 2.79 3.12; N 6.79 1.92 2.18; C 6.12 0.89 2.71; C 5.92 0.78 4.23; N 5.60 -0.08 1.96; C 5.20 -1.33 2.59; C 4.77 11.12 2.83; N 4.42 9.97 2.00; C 3.95 8.88 2.64; C 3.97 8.87 4.16; N 3.44 7.81 2.00; C 3.02 6.69 2.85"}}, {"copies": 7, "per_nm²": 4.7, "mean_of_all_copies_eV": {"rev-vdW-DF2": 3.99, "r²SCAN+rVV10": 4.51, "optB88-vdW": 3.71, "RPBE": 6.46}, "in_rev-vdW-DF2": {"copies_by_their_bonds": {"N to 1 Al": 3, "N to 1 Al (×2)": 3, "N to 1 Al; N to 1 Cu": 1}, "bonds_to_the_slab_Å": {"N–Al": "1.89 to 2.09", "N–Cu": "2.01"}, "to_the_nearest_other_copy_Å": "2.66 to 2.92", "mean_bader_charge_e": -0.87, "work_function_eV": 2.74, "largest_move_of_a_slab_atom_Å": 1.37, "structure_Å": "C -1.91 9.20 1.86; N -2.56 7.91 1.95; C -2.57 7.31 3.18; C -1.69 7.88 4.28; N -3.30 6.25 3.39; C -3.27 5.65 4.70; C 5.68 11.66 2.49; N 4.77 10.61 2.09; C 3.77 10.31 2.95; C 4.02 10.25 4.45; N 2.58 10.04 2.46; C 1.55 9.58 3.37; C -1.46 2.53 2.69; N -0.17 1.93 2.41; C 0.36 1.31 3.53; C -0.27 1.63 4.88; N 1.37 0.50 3.44; C 1.83 -0.16 4.64; C 5.22 4.77 5.95; N 4.97 4.77 4.53; C 4.06 3.97 4.04; C 3.25 3.12 5.02; N 3.73 3.91 2.69; C 2.32 3.58 2.56; C 4.06 0.64 2.39; N 5.43 0.81 1.96; C 6.25 1.52 2.74; C 6.07 1.56 4.24; N 7.30 2.17 2.22; C 8.19 2.81 3.19; C 3.79 7.28 2.73; N 2.58 7.08 1.96; C 1.52 6.56 2.56; C 1.58 6.25 4.04; N 0.39 6.32 1.87; C -0.54 5.35 2.41; C 6.85 5.26 2.48; N 6.54 6.56 1.95; C 6.90 7.62 2.70; C 6.73 7.58 4.20; N 7.31 8.73 2.11; C 7.93 9.71 2.99"}}], "denser_layers": "The search stopped once further copies bound over 3.5 eV more weakly than a lone one on PET-MAD. Beyond 5 in the cell further copies bind over 3.5 eV more weakly than a lone one in rev-vdW-DF2, so those rows are forced packings. A real layer may saturate well before that, or take up more by rebuilding the face further.", "lower_structures": ["In rev-vdW-DF2, with 7 in the cell, a start in which a copy rose out of contact with the slab ended 2.03 eV a cell lower, so that layer is at best metastable."], "whether_the_methods_agree_on_further_copies": {"margin_eV": 0.05, "on_each_member's_sign": {"agree": 6, "disagree": 0}, "on_each_pair's_order": {"agree": 12, "disagree": 1, "too_close_to_tell": 2}}, "doubts": ["Some of these results are doubtful; see the notes after them."], "notes_on_the_results": {"doubts": ["With 7 in the cell, atoms of the slab move by up to 1.4 Å, which the listed structures don't show. So those energies include a lifting of atoms or a rebuilding of the face, which wasn't searched for itself. They can lie several eV a cell above the lowest, so no further copy's energy is listed between such a row and the next."]}, "run_times": ["a search for a fragment's layers with the learned potential PET-MAD (258 atoms): 6,131 s on 16 vCPUs (Intel Xeon).", "anneals by molecular dynamics, and relaxations with a learned potential, and not DFT, 7 runs (153 to 243 atoms): 130 to 158 s each on one shared H100.", "relaxations with a learned potential, and not DFT, 7 runs (153 to 243 atoms): 2 to 9 s each on one shared H100.", "rev-vdW-DF2 relaxation of a slab in our DFT code, 28 runs (138 to 243 atoms): 83 to 1,476 s each on 16 vCPUs (AMD EPYC, Intel Xeon).", "rev-vdW-DF2 single point on a slab in our DFT code, with a search for lower electronic states, 3 runs (138 to 153 atoms): 58 to 2,253 s each on 16 vCPUs (AMD EPYC, Intel Xeon).", "r²SCAN+rVV10 single point on a slab in our DFT code, with a search for lower electronic states, 5 runs (138 to 198 atoms): 310 to 1,159 s each on 16 vCPUs (AMD EPYC, Intel Xeon).", "optB88-vdW single point on a slab in our DFT code, with a search for lower electronic states, 5 runs (138 to 198 atoms): 116 to 238 s each on 16 vCPUs (AMD EPYC, Intel Xeon).", "RPBE single point on a slab in our DFT code, with a search for lower electronic states, 5 runs (138 to 198 atoms): 89 to 196 s each on 16 vCPUs (AMD EPYC, Intel Xeon).", "a run of our DFT code that needed more memory, 3 runs (168 to 198 atoms): 1,237 to 2,464 s each on 16 vCPUs (Intel Xeon).", "rev-vdW-DF2 single point on a slab in our DFT code, with a search for lower electronic states, 6 runs (168 to 243 atoms): 343 to 764 s each on 32 vCPUs (AMD EPYC, Intel Xeon).", "r²SCAN+rVV10 single point on a slab in our DFT code, with a search for lower electronic states, 3 runs (213 to 243 atoms): 216 to 1,062 s each on 32 vCPUs (AMD EPYC, Intel Xeon).", "optB88-vdW single point on a slab in our DFT code, with a search for lower electronic states, 3 runs (213 to 243 atoms): 68 to 178 s each on 32 vCPUs (AMD EPYC, Intel Xeon).", "RPBE single point on a slab in our DFT code, with a search for lower electronic states, 3 runs (213 to 243 atoms): 63 to 138 s each on 32 vCPUs (Intel Xeon)."]}